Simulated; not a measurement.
{"formula": "Zn2(O2)F4", "space_group": "C2/m", "property": "effective masses", "method": {"name": "r²SCAN+rVV10 without spin–orbit coupling or phonons, as the bare bands' conductivity masses, averaged over each edge's carriers at 300 K", "program": "The DFT code and BoltzTraP2 26.3.1", "known_error": "We have no test on magnets or on bands as narrow as its electrons' and holes', whose masses depend strongly on the functional, and whose real carriers often hop as small polarons."}, "notes": ["The layers lie in the bc plane.", "A carrier's mass is the harmonic mean over directions.", "The distance to the next band is the least at one k-point, among the states within 0.1 eV of the edge.", "The masses are averaged over magnetic domains.", "The moments are held in their order, which a real crystal may have lost at 300 K. Another order, even of nearly the same energy, can halve or double a heavy mass.", "Values are capped at 50 mₑ. A heavier mass is only rough, and the interpolation's noise can make it far too light.", "The remaining notes are on the crystal's structure and ground state.", "Where the moments lie on non-metals, the gap in r²SCAN+rVV10 can be far narrower than a hybrid functional's.", "r²SCAN+rVV10 can choose the wrong magnetic order, or give one to a crystal that really has none."], "structure": {"cell": {"a": 14.759, "b": 3.101, "c": 5.385, "beta": 79.15}, "sites": [["Zn", "4i", 0.2478, 0, 0.2507], ["O", "4i", 0.0178, 0, 0.3896], ["F", "4i", 0.1838, 0, 0.6203], ["F", "4i", 0.3175, 0, 0.8847]], "relaxed_in": "r²SCAN+rVV10", "starting_structure": "a calculated one from the Alexandria database"}, "values": {"electron_mass_mₑ": 18, "electron_masses_by_direction_mₑ": {"at 20° from the normal to the ab plane": 11, "at 20° from a": 28, "along b": 29}, "electron_mass_within_layers_mₑ": 18, "electron_density_of_states_mass_mₑ": 8.6, "effective_density_of_conduction_states_at_300_K_per_cm3": 6.3e+20, "distance_to_the_next_conduction_band_of_its_spin_eV": 0.01, "hole_mass_mₑ": "over 50", "hole_masses_by_direction_mₑ": {"along b": 49, "at 2° from the normal to the ab plane": "over 50", "at 2° from a": "over 50"}, "hole_mass_within_layers_mₑ": "over 50", "hole_density_of_states_mass_mₑ": 34, "effective_density_of_valence_states_at_300_K_per_cm3": 5e+21, "distance_to_the_next_valence_band_of_its_spin_eV": 0.0}, "ground_state": {"method": "r²SCAN+rVV10", "program": "dft", "energy_above_hull_meV_per_atom": 93, "magnetic_order": "antiferromagnetic"}, "notes_on_the_results": {"notes": ["Holes: 48.7 mₑ along b, 170 at 2° from the normal to the ab plane and 630 at 2° from a, with a harmonic mean of 110. Within the layers the mass runs from 48.7 mₑ along b to 170 along c, with a harmonic mean of 76, or 49.3 with the heavier counted as 50. Their density-of-states mass, with all bands and valleys, is 34.0 mₑ. At the edge's own wavevector, the next band of its spin lies 0.05 eV lower. Among the states within 0.1 eV of the edge, that vertical distance falls to zero.", "The magnetic cell is twice as large as the crystal's primitive cell. That folds the bands, so the next band can be the same one, brought from another wavevector."]}, "run_times": {"this_property": ["r²SCAN+rVV10 single point with band energies, 4 runs (16 atoms, 168 k-points, spin-polarised): from 33 s (bands at 83 k-points) to 47 s (bands at 320 k-points) on 16 vCPUs (AMD EPYC), summing to 2.6 min.", "BoltzTraP2, band interpolation and Boltzmann transport (16 atoms, 8 bands, 165 irreducible k-points): 7 s on 4 vCPUs (AMD EPYC).", "Together these used 42 vCPU-minutes."]}}